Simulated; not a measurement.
{"formula": "BaPdPtO6", "space_group": "P312", "property": "magnetic ordering temperature, exchange couplings and magnons", "method": {"name": "r²SCAN fit to collinear orders' energies, with a classical Monte Carlo", "program": "The DFT code and UppASD 6.0.2", "known_error": "On insulators in our tests, it came within a quarter of the measured ordering temperature for 8 of 17, and was mostly too high."}, "notes": ["These values belong to the calculated collinear order, which may well not be the real one, and another order would have others.", "The couplings are from the energies of collinear orders, with the relaxed crystal held. 16 runs were made, in cells of up to 36 atoms. The k-meshes have 36 to 80 points.", "The magnons are from linear spin-wave theory without anisotropy.", "The Curie–Weiss temperature is much rougher than an ordering temperature, and can have the wrong sign where couplings compete.", "A coupling's neighbours are the number of such pairs that an atom of its first site has, on average.", "With the same couplings, quantum spins S would have mean-field and Curie–Weiss temperatures (S + 1)/S times as large as these classical ones.", "The values leave out spin–orbit coupling.", "The remaining notes are on the crystal's structure and ground state.", "With spin–orbit coupling a gap in r²SCAN is usually too narrow, so it needn't be nearer the real one than the gap without.", "The magnetic orders were compared without spin–orbit coupling, which is strong on Pt, and can change which is lowest.", "r²SCAN can choose the wrong magnetic order, or give one to a crystal that really has none."], "caution": "The crystal's structure or ground state is in some doubt; see the notes after the results.", "structure": {"cell": {"a": 5.233, "c": 5.756}, "sites": [["Ba", "1a", 0, 0, 0], ["Pd", "1d", "1/3", "2/3", 0.5], ["Pt", "1f", "2/3", "1/3", 0.5], ["O", "6l", 0.3798, 0.0034, 0.6896]], "relaxed_in": "r²SCAN", "starting_structure": "a calculated one from the Alexandria database"}, "values": {"neel_temperature_K": 126, "mean_field_temperature_K": 156, "curie_weiss_temperature_K": 58, "model_keeps_the_order": true, "magnon_bandwidth_meV": 54, "fastest_magnon_speed_km_per_s": 13, "mean_spins_with_what_they_induce_μB": {"Pt": 2.0}, "chief_couplings": [{"pair": "Pt–Pt", "distance_Å": 5.23, "neighbours": 6, "spins": "parallel", "J_meV": 4.61}, {"pair": "Pt–Pt", "distance_Å": 7.78, "neighbours": 6, "spins": "opposed", "J_meV": -1.4}, {"pair": "Pt–Pt", "distance_Å": 7.78, "neighbours": 6, "spins": "opposed", "J_meV": -0.73}]}, "ground_state": {"method": "r²SCAN", "program": "dft", "energy_above_hull_meV_per_atom": 85, "magnetic_order": "antiferromagnetic"}, "notes_on_the_results": {"notes": ["They are fitted to E = −Σ J e·e over pairs of unit vectors, so a positive J favours parallel spins. There are 5 couplings, out to 9.1 Å, which take in those of longer bonds. Of the couplings, 2 are too small to tell from none, and taken as none. The fit misses the energies by 0.25 meV per spin, where those energies span 27 meV per spin.", "All of one atom's couplings add up to: Pt +40.4 meV. In such a sum each counts as positive where it favours this order. In the model, parallel spins lie 13 meV per spin above this order, with the structure held.", "In the model this order is stable against every small turn, so no spiral, canting or other order lies lower.", "The remaining notes are on the crystal's structure and ground state.", "Without a U, the gap in r²SCAN of a compound with moments on an open d shell can be several times too narrow."]}, "run_times": {"this_property": ["r²SCAN single point, 2 runs (18 atoms, 75 k-points, spin-polarised): 22 to 28 s each on 4 vCPUs (AMD EPYC).", "r²SCAN single point, 14 runs (spin-polarised): from 16 s (18 atoms, 80 k-points) to 40 s (36 atoms, 40 k-points) on 16 vCPUs (AMD EPYC), summing to 6.5 min.", "UppASD, classical Heisenberg Monte Carlo temperature scan with the model's ground state and spin waves (2 spins and 18 couplings per cell, supercells of some thousands of spins): 19 s on 16 vCPUs (AMD EPYC).", "Together these used 1.9 vCPU-hours."]}}